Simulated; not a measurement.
{"formula": "Ba2LaTaO6", "space_group": "P2_1/c", "property": "point defect", "of": {"defect": "Ti on Ta's site"}, "method": {"name": "r²SCAN supercell at one k-point, searched from several starting structures in PBEsol, corrected for its size, and set against HSE06's band edges", "program": "VASP 6.6.1, with our DFT code for the band edges and the permittivity, and pydefect 0.10.1 for the correction", "known_error": "Twenty-four acceptors' levels were 0.26 eV from measured ones on average, and mostly too deep; formation energies were 0.5 eV off for Schottky and Frenkel pairs, nearly all in halides, and a like calculation of neutral oxygen vacancies was 0.8 eV off."}, "notes": ["Charges from +3 to −2 were calculated, in a supercell of 80 atoms whose images lie 12.2 Å apart. There, at one mean-value k-point, away from Γ, VASP relaxed 18 defect structures with PBEsol, and then, with r²SCAN, the best at each charge that the defect held. A relaxation stops, often at its first step in the second functional, once it is predicted to gain under 4 meV more in the first or 8 meV in the second, and that gain is counted. One that runs out of steps may have up to 50 meV left. The size correction (after Kumagai and Oba) uses a static permittivity of 31 to 47 by axis.", "The remaining notes are on the crystal's structure and ground state.", "In a wide-gap oxide of Ti, V, Nb, Ta, Mo or W, the gap in r²SCAN is typically 0 to 15% below the measured edge of absorption, by our tests."], "caution": "Some of these results are doubtful; see the notes after them.", "structure": {"cell": {"a": 6.165, "b": 6.097, "c": 10.537, "beta": 125.15}, "sites": [["Ba", "4e", 0.2585, 0.0067, 0.752], ["La", "2a", 0, 0, 0], ["Ta", "2d", 0.5, 0, 0.5], ["O", "4e", 0.2029, 0.0045, 0.2737], ["O", "4e", 0.3053, 0.7222, 0.0387], ["O", "4e", 0.3227, 0.2395, 0.5391]], "relaxed_in": "r²SCAN", "starting_structure": "a calculated one from the Materials Project"}, "values": {"host_band_gap_eV": 5.09, "stable_charges": [-1, -2], "further_charges_may_be_stable": true, "transition_levels": [{"charges": "-1/-2", "above_valence_band_eV": 4.96, "below_conduction_band_eV": 0.13}], "formation_energy_with_fermi_level_at_valence_band_top_eV": {"-1": 2.67, "-2": 7.63}, "formation_energy_with_fermi_level_in_mid_gap_eV": 0.12, "growth_for_these_energies": {"favours_the_defect": "most", "chemical_potentials_from_elements_at_0_K_eV": {"Ti": -9.58, "Ta": -10.58}, "in_equilibrium_with": ["O₂ gas at 1000 K and 1 bar", "solid La₂O₃ from the Materials Project", "solid Ba₂TiO₄ from the Materials Project"]}, "unpaired_electrons": {"-1": 0, "-2": 1}}, "ground_state": {"method": "r²SCAN", "program": "our DFT code", "energy_above_hull_meV_per_atom": 0, "magnetic_order": "none"}, "notes_on_the_results": {"notes": ["Aligned by the mean electrostatic potential, HSE06's valence-band top lies 0.72 eV below r²SCAN's, and its conduction-band bottom 0.23 eV above r²SCAN's, whose gap is 4.15 eV with the supercell's settings. These values leave out spin–orbit coupling, which narrows the ground state's gap by 0.02 eV. Unless it is said below, a deep level stays put while those edges move, so its depth changes by that edge's shift.", "At a charge of −1, it has 6 O at 2.00 Å, where Ta had 6 O at 2.00 Å. At a charge of −2, with one unpaired electron and 75% of the atoms' spin on one Ti, it has 6 O at 2.04 to 2.08 Å, where Ta had 6 O at 2.00 Å. At a charge of +1, it has 6 O at 1.85 to 2.13 Å, where Ta had 6 O at 2.00 Å, and one O atom has moved 1.0 Å off its site, and two O have formed a bond of 1.51 Å.", "The following capture's numbers are only for information, and aren't settled, since the energy of one of its two charges isn't. At a charge of 0 the defect can capture an electron from the conduction-band bottom, which frees 4.04 eV. The atoms then move, by 3.3 amu^½ Å in mass-weighted distance, and give 1.23 eV to phonons, so the emission peaks at 2.81 eV. Of that relaxation, 0.36 eV is the correction for the cell's size, mostly for the ions' polarisation beyond it. The motion and its forces are only those within the cell. By the forces that set off that motion, the phonons' mean energy is 53 meV, and so the Huang–Rhys factor is 23. That makes the band 0.60 eV wide at half its height in the cold, and 0.69 eV at 300 K. The two states' parabolas cross 1.6 eV up, which is the classical barrier to capture without light. Any error in HSE06's gap passes into these energies. This capture is at the level (0/−1), 1.06 eV above the valence-band top and 4.04 eV below the conduction-band bottom. That isn't among the levels above, since the state at a charge of 0 misses being stable by 0.17 eV where it comes nearest. In that state, with one unpaired electron and 83% of the atoms' spin on two O, it has 6 O at 1.89 to 2.10 Å, where Ta had 6 O at 2.00 Å.", "Where Ti has a partly filled d or f shell, its levels are less sure, since r²SCAN misplaces such a shell. That near the conduction-band bottom, and at so high a charge, (−1/−2) may not lie in the gap at all, given the error of the correction for the cell's size.", "At a charge of +1, but for the move of the valence-band top to HSE06's, holes are bound hardly more deeply than in the perfect crystal, if at all, and may lie on the host. So that charge isn't counted. Whether a charge more positive than −1 is stable isn't known, since that turns on an energy that this method can't give.", "These numbers aren't settled, and are only for information. With the Fermi level at the valence-band top, the formation energy came out at 0.30 eV at a charge of +2, 0.21 eV at +1 and 1.61 eV at 0. Counted from the valence-band top, the runs put the level (+1/−1) at 1.23 eV.", "O₂ is taken as no richer than at 1000 K and 1 bar, and all else is at 0 K. With the Fermi level less than 2.42 eV below the conduction-band bottom its energy is below zero, so it would form until it had pushed the Fermi level back.", "The level (−1/−2) lies inside r²SCAN's own conduction band, and would leave the gap if it moved with that edge to HSE06's. This Ti has no valence electron left to give once the defect's charge is −1, so at +1 the further holes are on the host's atoms. Only the nearest neighbours are listed, so longer bonds may be left out. In such a compound of Ta, HSE06's gap may be too wide as well as too narrow, and the levels' depths err with it. The edges' error also passes into the formation energies of charged states, and of those with a shallow or localised carrier."]}, "run_times": {"this_property": ["Our DFT code, r²SCAN single point (20 atoms, 36 k-points): 9 s on 4 vCPUs (AMD EPYC).", "Our DFT code, r²SCAN single point (20 atoms, 108 k-points): 12 s on 16 vCPUs (AMD EPYC).", "Our DFT code, HSE06 single point with band energies (20 atoms, 18 k-points, bands at 4 k-points): 1.7 min on 16 vCPUs (AMD EPYC).", "Our DFT code, r²SCAN single point with band energies (20 atoms, 75 k-points, bands at 4 k-points): 13 s on 4 vCPUs (AMD EPYC).", "Our DFT code, r²SCAN DFPT Γ-point phonons, permittivity and Born charges with their ground state (20 atoms, 36 k-points, further k-points of its own for the field's response): 80 s on 16 vCPUs (AMD EPYC).", "pydefect, finite-size charge corrections, 21 runs: 2 to 3 s each on 4 vCPUs, summing to 44 s.", "Its runs, timed or not, include those on the perfect crystal, and any on an element, but not those behind its hull of competing phases."]}}